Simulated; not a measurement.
{"formula": "BaSnO3", "space_group": "Pm-3m", "property": "a calculation that gave no result", "of": {"calculation": "a search for hops corrected by DFT", "settings": {"ion": "O", "by": "interstitial", "charge": 0, "directions": 1}}, "method": {"name": "a search for hops corrected by DFT, for the crystal as relaxed in r²SCAN", "program": "UPET 0.3.1, and the DFT code"}, "notes": ["The remaining notes are on the crystal's structure and ground state.", "The gap of an oxide of Zn, Cd, In or tetravalent Sn in r²SCAN is often half the real one."], "structure": {"cell": {"a": 4.131}, "sites": [["Ba", "1a", 0, 0, 0], ["Sn", "1b", 0.5, 0.5, 0.5], ["O", "3c", 0, 0.5, 0.5]], "relaxed_in": "r²SCAN", "starting_structure": "a calculated one from the Open Quantum Materials Database"}, "ground_state": {"method": "r²SCAN", "program": "dft", "energy_above_hull_meV_per_atom": 0, "magnetic_order": "none"}, "notes_on_the_results": {"notes": ["No barrier is given for interstitial O in a neutral cell, since one candidate hop's saddle wasn't reached or wasn't sought, and the learned potential's rough energy halfway along it, 0.00 eV in this supercell, leaves open that this hop gives a lower path, once 0.05 eV is allowed for that energy's error. The search ran in the learned potential PET-MAD, in a supercell of 80 atoms that repeats every 11.7 Å, with the crystal's lattice held. The supercell is neutral, but its interstitial may pass charge to the crystal's bands, and a real one may be charged. As the potential relaxes it, without DFT, the interstitial is at (0.09, 0.35, 0.50), with 1 Sn at 2.01 Å and 1 O at 1.44 Å. Energies are counted from the interstitial's lowest form, and the potential's values, with the same correction for the cell's size, are in brackets. Those values, all of the potential's other figures below and the lengths of the hops come from structures that the potential relaxed and DFT didn't. The hops calculated in r²SCAN are one of 3.19 Å, with its saddle at 0.83 eV (1.04); another of 3.19 Å, at 0.83 eV (1.03); one of 2.76 Å, at 0.83 eV (1.03). For the lowest interstitial, DFT's energy is that of a structure which the potential relaxed and DFT didn't. The potential's own energies, on structures that it relaxed and DFT didn't, give 1.03 eV. Taken as they stand, DFT's give a path in all three directions at 0.83 eV, which includes +0.03 eV for the cell's size, from structures that the potential relaxed and DFT didn't. That figure is at best an upper limit, and doesn't count as a value. As the potential relaxes it, the interstitial has equivalent places 0.7 Å apart, which the search counts as one. No saddle was sought for the step between them, so if the path needs that step, the barrier may be higher. For such a defect a potential can be much farther from DFT than for a simple ion in a salt. In the supercell the potential has 1.01 eV for the saddle that limits its own easiest path, and on the same structures, with no atom moved, a second potential, PET-OMat, has 0.82 eV.", "The remaining notes are on the crystal's structure and ground state.", "The crystal's relaxation began in space group I4/mcm with 10 atoms in the primitive cell, and ended within 0.03 Å of the higher symmetry of space group Pm-3m."]}, "run_times": {"this_calculation": ["The learned potential PET-MAD, relaxations and nudged elastic bands for an interstitial's hops, then single points of the smaller cell in PET-OMat (81 atoms, at least 10 paths, minima and saddles relaxed again with 321 atoms): 3.2 h on 16 vCPUs (AMD EPYC).", "The learned potential PET-MAD, finite-difference Hessian to precondition DFT's steps, 4 runs (81 atoms): 67 s to 1.7 min each on 4 vCPUs, summing to 5.5 min.", "r²SCAN single point, 10 runs (81 atoms, 1 k-point, spin-polarised): 12 to 29 s each on 16 vCPUs, summing to 3.4 min.", "Together these used 52 vCPU-hours."]}}